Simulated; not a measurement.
{"formula": "LiMgAs", "space_group": "F-43m", "property": "Seebeck coefficient against doping and temperature", "of": {"carriers": "holes"}, "method": {"name": "Boltzmann equation at a constant relaxation time, on r²SCAN's bands with spin–orbit coupling", "program": "The DFT code and BoltzTraP2 26.3.1", "known_error": "In our only tests with gaps over 1 eV in r²SCAN, on three oxides and TiCoSb, whose gaps reach 2.2 eV, it fell short of all 14 measured coefficients, typically by a third."}, "notes": ["BoltzTraP2 interpolated the bands from 122 k-points that symmetry leaves distinct, and misses further points near the edges by about 1 meV.", "Each mass is that of one parabolic band with as many holes and the same conductivity or Seebeck coefficient.", "While one sign of carrier conducts, the coefficient depends on how the relaxation time changes with energy, and not on its length. The second set of values has scattering in proportion to the density of states, which in doped crystals missed measurements by more, nearly always falling short, and sometimes had the wrong sign.", "Doping only moves the Fermi level in the static crystal's bands, which is crude at 10²¹ per cm³. Phonon drag and polarons are left out, and whether the crystal can be so doped or so heated isn't calculated.", "The remaining notes are on the crystal's structure and ground state.", "The gap in r²SCAN is typically 20 to 30% too narrow, by our tests."], "caution": "Some of these results are doubtful; see the notes after them.", "structure": {"cell": {"a": 6.164}, "sites": [["Li", "4a", 0, 0, 0], ["Mg", "4b", 0.5, 0.5, 0.5], ["As", "4c", 0.25, 0.25, 0.25]], "relaxed_in": "r²SCAN", "starting_structure": "a calculated one from the Materials Project"}, "values": {"net_doping_per_cm3": [1e+18, 1e+19, 1e+20, 1e+21], "seebeck_coefficient_microvolt_per_K": {"300 K": [527, 332, 160, 58], "600 K": [643, 446, 257, 111], "900 K": [713, 516, 322, 155]}, "seebeck_coefficient_with_scattering_by_density_of_states_microvolt_per_K": {"300 K": [452, 259, 97, 29], "600 K": [561, 364, 181, 61], "900 K": [629, 431, 241, 93]}, "conductivity_over_relaxation_time_1e18_per_ohm_m_s": {"300 K": [0.039, 0.39, 3.7, 33], "600 K": [0.036, 0.36, 3.5, 32], "900 K": [0.034, 0.34, 3.4, 32]}, "undoped_seebeck_coefficient_microvolt_per_K": {"900 K": -437}, "undoped_seebeck_coefficient_with_scattering_by_density_of_states_microvolt_per_K": {"900 K": -828}, "undoped_conductivity_over_relaxation_time_1e18_per_ohm_m_s": {"900 K": 0.00032}, "undoped_carriers_of_each_sign_per_cm3": {"900 K": 2700000000000000.0}, "fermi_level_below_the_valence_band_top_eV": {"300 K": [-0.09, -0.03, 0.05, 0.22], "600 K": [-0.24, -0.12, 0.01, 0.21], "900 K": [-0.43, -0.25, -0.06, 0.18]}, "conductivity_mass_in_electron_masses": {"300 K": [0.72, 0.72, 0.76, 0.86], "600 K": [0.79, 0.79, 0.8, 0.87], "900 K": [0.83, 0.83, 0.84, 0.88]}, "seebeck_mass_in_electron_masses": {"300 K": [1.3, 1.3, 1.4, 2.0], "600 K": [1.6, 1.6, 1.7, 2.0], "900 K": [1.8, 1.8, 1.9, 2.1]}, "highest_power_factor_over_relaxation_time_1e10_W_per_m_K2_s": {"300 K": 11, "600 K": 40, "900 K": 77}, "doping_at_that_power_factor_per_cm3": {"300 K": 1e+21, "600 K": 1e+21, "900 K": 1e+21}, "seebeck_coefficient_at_that_power_factor_microvolt_per_K": {"300 K": 58, "600 K": 111, "900 K": 155}, "with_a_coefficient_of_at_least_100_microvolt_per_K": {"highest_power_factor_over_relaxation_time_1e10_W_per_m_K2_s": {"300 K": 11}, "doping_at_that_power_factor_per_cm3": {"300 K": 3e+20}, "seebeck_coefficient_at_that_power_factor_microvolt_per_K": {"300 K": 101}}, "gap_of_these_bands_eV": 1.68}, "ground_state": {"method": "r²SCAN", "program": "dft", "energy_above_hull_meV_per_atom": 0, "magnetic_order": "none"}, "notes_on_the_results": {"notes": ["The bands have a gap of 1.68 eV, against a gap of 1.77 eV without spin–orbit coupling.", "Within 0.3 eV of their top, the valence bands have maxima at Γ (one valley, shared by 2 bands) and at Γ (one valley, 0.27 eV lower).", "The undoped values hang on the gap, and the coefficient above all on the assumption that electrons and holes have the same relaxation time. At 900 K they hold only for a perfect crystal, since a real one's defects can outnumber so few carriers. At 900 K the coefficient can be tens of μV/K off, since the sums count no state over 18 kT from the Fermi level. At 300 and 600 K the gap is too wide for the sums to give them.", "The highest power factor is sought among the dopings of 10¹⁷ to 10²¹ per cm³ that give the coefficient the carriers' own sign, and leave the Fermi level within 0.5 eV of the gap. At 300, 600 and 900 K it is still rising at one of those limits. At 300 K its coefficient is under 100 μV/K in size, so the carriers' own conduction of heat would leave a poor thermoelectric."]}, "run_times": {"this_property": ["r²SCAN+SOC single point with band energies, 3 runs (3 atoms, 6×6×6 k-mesh): from 3 s (bands at 45 k-points) to 8 s (bands at 78 k-points) on 4 vCPUs, summing to 15 s.", "BoltzTraP2, band interpolation and Boltzmann transport (3 atoms, 8 bands, 122 irreducible k-points): 8 s on 4 vCPUs (AMD EPYC).", "BoltzTraP2, band interpolation and search for valleys (3 atoms, 8 bands, 122 irreducible k-points): 5 s on 4 vCPUs (Intel Xeon).", "Together these used 1.9 vCPU-minutes."]}}